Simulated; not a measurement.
{"formula": "Ac3NpO7", "space_group": "Cmcm", "property": "orbital make-up of the electronic states", "method": {"name": "r²SCAN+U (U = 1 eV on Np), with Löwdin's projections of the states", "program": "dft", "known_error": "We haven't tested it with a U on an f shell, and without a U another choice of orbitals often changes a share by 10 to 60% of itself, and typically moves a centre by 0.1 eV, or by 0.3 for an early metal's d and 0.7 for a metal's p."}, "notes": ["The DFT code projects the states on free atoms' orbitals, made orthogonal by Löwdin's method, and our own script averages over energy, so counts and shares are approximate.", "A shell's centre is the mean energy of the middle 80% of its filled states, over all its element's atoms, and its marks are the means around their 10% and 90% points. Its count includes its share of the bonds, so a formally empty shell has one too.", "What a shell has below the lowest energy that is counted, as in the 2s bands of N, O and F, is left out, so its count can be short.", "Energies are from the valence-band top, and states are counted down to −12 eV. A shell may have gaps between its marks, so its centre is a mean and needn't be a level. Weight in a distant band can pull a mark far out, and the centre too.", "The U lowers the filled states of the shell that it acts on and raises the empty ones, so these figures depend on its size.", "In reality the 5f states of Np are much changed by spin–orbit coupling and by correlation, which are left out, so their figures are only a rough guide.", "The shares of the highest filled and the lowest empty state are means over any states that are degenerate with them. Those within 0.3 eV can differ, since a flatter band nearby can outweigh that state.", "The rest of the states lies in shells that aren't named, such as most elements' outer s, or in no orbital, as between the atoms. Most metals' empty p shells aren't projected on, so their neighbours' counts and shares take in part of that weight.", "The d shells of Ac and Np are wide enough to take in part of the neighbours' states, so their weight in the filled states can be too high.", "The f shell of Ac is empty in the free atom, so its count is mixed in from other states, and its weight in the filled states depends much on the projection.", "The remaining notes are on the crystal's structure and ground state.", "The ground state's moments on neptunium are the spins alone, without the orbital moments that spin–orbit coupling brings. The real moments on neptunium, and their order, may be quite different, or they may vanish.", "With spin–orbit coupling a gap in r²SCAN+U is usually too narrow, so it needn't be nearer the real one than the gap without.", "r²SCAN+U can choose the wrong magnetic order, or give one to a crystal that really has none."], "caution": "The crystal's structure or ground state is in some doubt; see the notes after the results.", "structure": {"cell": {"a": 8.075, "b": 11.538, "c": 8.289}, "sites": [["Ac", "4a", 0, 0, 0], ["Ac", "8g", 0.2344, 0.2651, 0.25], ["Np", "4b", 0, 0.5, 0], ["O", "4c", 0, 0.1325, 0.25], ["O", "4c", 0, 0.4254, 0.25], ["O", "4c", 0, 0.8712, 0.25], ["O", "16h", 0.1965, 0.3796, 0.5268]], "relaxed_in": "r²SCAN+U (U = 1 eV on Np)", "starting_structure": "a calculated one from the Alexandria database"}, "values": {"filled_shells": {"Ac 6d": {"electrons_per_atom": 1.0, "centre_eV": -3.03, "lower_mark_eV": -4.2, "upper_mark_eV": -1.9}, "Ac 5f": {"electrons_per_atom": 0.4, "centre_eV": -2.34, "lower_mark_eV": -3.8, "upper_mark_eV": -1.3}, "Np 6d": {"electrons_per_atom": 1.5, "centre_eV": -3.92, "lower_mark_eV": -4.5, "upper_mark_eV": -2.8}, "Np 5f": {"electrons_per_atom": 3.6, "centre_eV": -1.65, "lower_mark_eV": -3.4, "upper_mark_eV": -0.3}, "O 2p": {"electrons_per_atom": 4.6, "centre_eV": -2.73, "lower_mark_eV": -4.1, "upper_mark_eV": -1.5}}, "shares_within_0.3_eV_of_the_valence_band_top_percent": {"Np 5f": 75, "O 2p": 21, "Ac 6d": 1, "Ac 5f": 1, "the rest": 2}, "shares_within_0.3_eV_of_the_conduction_band_bottom_percent": {"Np 5f": 84, "O 2p": 11, "Ac 6d": 2, "Ac 5f": 1, "the rest": 2}, "shares_of_the_highest_filled_state_percent": {"Np 5f": 71, "O 2p": 26, "Ac 5f": 1, "the rest": 2}, "shares_of_the_lowest_empty_state_percent": {"Np 5f": 90, "O 2p": 8, "Ac 5f": 1, "Ac 6d": 1, "the rest": 1}, "other_spins_edge_below_the_valence_band_top_eV": 1.04, "other_spins_edge_above_the_conduction_band_bottom_eV": 0.53, "top_and_bottom_have_opposite_spins": false}, "ground_state": {"method": "r²SCAN+U", "program": "dft", "energy_above_hull_meV_per_atom": 0, "magnetic_order": "ferromagnetic", "kind_of_order_is_decided_in_this_method": false}, "notes_on_the_results": {"notes": ["The remaining notes are on the crystal's structure and ground state.", "The magnetic order is undecided, since the lowest states are too close to rank with confidence.", "The gap depends on the order: in r²SCAN+U and on the same k-points, another state, with opposed spins and no net moment, has a gap that is 0.14 eV wider.", "The electrons with a U may settle in several states, and this is the lowest that a search found in this cell."]}, "run_times": {"this_property": ["r²SCAN+U single point with density of states (22 atoms, 48 k-points, 567-point k-mesh for the density of states, spin-polarised): 2.5 min on 16 vCPUs (Intel Xeon)."]}}